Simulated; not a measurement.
{"formula": "FeNiRhCu", "space_group": "F-43m", "property": "magnetocrystalline anisotropy and orbital moments", "method": {"name": "r²SCAN with spin–orbit coupling, by second variation with a local stand-in for r²SCAN's exchange–correlation kernel in the spins' response", "program": "dft", "known_error": "We haven't tested its orbital moments against measurements."}, "notes": ["Orbital moments are means over a site's atoms, within atomic spheres, in second variation, and positive where parallel to the atom's spin.", "The finest k-mesh has 729 points, with 40 empty bands and a smearing of 0.1 eV.", "The remaining notes are on the crystal's structure and ground state.", "r²SCAN puts the magnetic metals Cr, Fe and Co too low in energy beside many of their compounds, so one that has been made can seem unstable, most of all where that element is among its competing phases.", "r²SCAN can give a metal moments that are too large, or that the real one lacks, and can choose the wrong order."], "values": {"anisotropy_constant_MJ_per_m3": null, "spin_magnetisation_T": 1.07, "orbital_moments_μB": {"spins along a": {"Fe": 0.048, "Ni": 0.038, "Rh": 0.021}}}, "structure": {"cell": {"a": 5.791}, "sites": [["Fe", "4a", 0, 0, 0], ["Ni", "4c", 0.25, 0.25, 0.25], ["Rh", "4d", 0.75, 0.75, 0.75], ["Cu", "4b", 0.5, 0.5, 0.5]], "relaxed_in": "r²SCAN", "starting_structure": "a calculated one from the Alexandria database"}, "ground_state": {"method": "r²SCAN", "program": "dft", "energy_above_hull_meV_per_atom": 61, "magnetic_order": "ferromagnetic"}, "notes_on_the_results": {"notes": ["Spin–orbit coupling is added to the collinear state by second variation. In r²SCAN the spin moments within atomic spheres are Fe 3.25, Ni 0.81, Rh 0.64 μB.", "The crystal and its order are cubic, so to second order in the coupling no direction is favoured. The fourth-order constant that is left isn't calculated. In a metal it is usually some hundredths of a MJ/m³, but can be much more where an atom has a large orbital moment."]}, "run_times": {"this_property": ["r²SCAN single point with force-theorem magnetic anisotropy (4 atoms, 9×9×9 k-mesh, spin-polarised): 40 s on 4 vCPUs (Intel Xeon)."]}}